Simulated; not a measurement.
{"formula": "Ca2ZnO3", "space_group": "Cmc2_1", "property": "refractive index and optical absorption", "method": {"name": "r²SCAN by independent particles, moved to HSE06's gap, without excitons, local fields, phonons or spin–orbit coupling", "program": "dft", "known_error": "In our tests on 54 crystals with direct gaps over 1.2 eV, it missed the refractive index measured below the gap by 3% on average, while Abbe numbers were about a quarter too high, and absorption near the edge was often only half the measured."}, "notes": ["The remaining notes are on the crystal's structure and ground state.", "The gap in r²SCAN is typically 20 to 30% too narrow, by our tests."], "values": {"refractive_index_at_long_wavelengths": 1.8, "electronic_permittivity": 3.24, "refractive_index_at_589_nm": 1.83, "refractive_index_at_589_nm_by_polarisation": {"along a": 1.85, "along b": 1.83, "along c": 1.82}, "birefringence_at_long_wavelengths": 0.027, "birefringence_at_589_nm": 0.028, "abbe_number": 34, "onset_of_direct_absorption_at_1_per_μm_eV": 4.25, "onset_above_band_gap_eV": 0.18, "onset_of_direct_absorption_at_10_per_μm_eV": 5.17, "direct_absorption_at_589_nm_per_μm": 0, "efficiency_of_an_ideal_solar_cell_0.5_μm_thick_by_direct_absorption_percent": 0.0}, "structure": {"cell": {"a": 11.246, "b": 6.483, "c": 4.83}, "sites": [["Ca", "8b", 0.1601, 0.1772, 0], ["Zn", "4a", 0, 0.3382, 0.4701], ["O", "4a", 0, 0.3683, 0.051], ["O", "8b", 0.1536, 0.1766, 0.5095]], "relaxed_in": "r²SCAN", "starting_structure": "a calculated one from the Alexandria database"}, "ground_state": {"method": "r²SCAN", "program": "dft", "energy_above_hull_meV_per_atom": 100, "magnetic_order": "none"}, "notes_on_the_results": {"notes": ["Every transition is moved up by 1.05 eV, which makes the least direct gap 4.19 eV, as in HSE06. The band gap in HSE06 is 4.07 eV, and without phonons nothing is absorbed between the two.", "The transition across r²SCAN's least direct gap, at Γ, is allowed: its Kane energy 2|p|²/m is 1.24 eV, as a mean over polarisations (0.00 along a, 0.00 along b and 3.7 along c).", "Some polarisation reaches 1 per μm at 4.20 eV, and at 4.77 eV all of them do, a spread of 0.58 eV. By axis, it is first reached at 4.77 eV along a, 4.66 eV along b and 4.20 eV along c.", "Up to 11 eV, the mean ε₂, smoothed, has a peak of 3.6 at 7.8 eV.", "The onsets share the error of HSE06's gap. In our tests on crystals other than halides to which it gave 4 to 6 eV, HSE06 missed 14 measured band gaps by 0.4 eV on average, nearly always too narrow, and 28 edges of absorption by as much, either way."]}, "run_times": {"this_property": ["HSE06 single point with band energies (12 atoms, 48 k-points, bands at 1 k-point): 24 s on 16 vCPUs (AMD EPYC).", "r²SCAN single point with independent-particle optics, 2 runs (12 atoms, 96 k-points): 17 s (1 k-point for the optics, 40 empty bands) and 2.2 min (58 empty bands) on 4 vCPUs (AMD EPYC).", "Together these used 16 vCPU-minutes."]}}